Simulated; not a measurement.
{"formula": "MnI2", "space_group": "P-3m1", "property": "relaxed structure and formation energy", "method": {"name": "r²SCAN+U+rVV10 (U = 1.7 eV on Mn)", "program": "our DFT code", "known_error": "On oxides and halides with a U in our tests, it missed measured formation enthalpies by 0.03 eV per atom and volumes by 2% on average. Its competing phases and elements may have used any of our builds. Put on one zero, their energies agreed within 0.13 meV per atom in nine of ten, but about one magnetic run in fifty ended in another state."}, "notes": ["A learned potential took the relaxation's first steps, and DFT finished it. No distortion of lower symmetry was looked for, except any that an order of spins or orbitals brings, so the crystal may be unstable against one.", "The values with spin–orbit coupling rest on a further run, with no atom moved and the spins started along c. All the others leave it out. In our tests on six compounds, our DFT code and VASP differed by 0.01 eV per atom on average in the coupling's effect on the formation energy.", "The hull is built from a list of measured and predicted phases of these elements, in the same method. Most of those were relaxed by a learned potential and then loosely by DFT, which in a few left the potential's cell as it was.", "The energies of the metals with a U, and of O₂, F₂ and Cl₂, each have a shift that is fitted to measured formation enthalpies.", "The formation energy is relative to Mn's fitted energy and solid I₂.", "Its gap is called direct or indirect in the zone of the magnetic cell, which is twice as large as the crystal's primitive cell and folds its bands.", "In our tests on five chlorides and bromides, the gap in r²SCAN with a U was up to 1.5 eV too narrow.", "With spin–orbit coupling a gap in r²SCAN+U+rVV10 is usually too narrow, so it needn't be nearer the real one than the gap without.", "r²SCAN+U+rVV10 can choose the wrong magnetic order, or give one to a crystal that really has none."], "caution": "Some of these results are doubtful; see the notes after them.", "values": {"formation_energy_eV_per_atom": -0.849, "energy_above_hull_meV_per_atom": 0, "band_gap_eV": 2.82, "gap_is_direct": false, "least_direct_gap_eV": 3.05, "density_g_per_cm3": 5.04, "volume_Å3_per_atom": 33.91, "magnetic_order": "antiferromagnetic", "kind_of_order_is_decided_in_this_method": true, "net_moment_μB_per_formula_unit": 0.0, "formation_energy_with_spin_orbit_eV_per_atom": -0.831, "band_gap_with_spin_orbit_eV": 2.5, "dimensions_of_bonding": 2, "is_polar": false, "nearest_neighbours_Å": {"Mn–I": 2.92}, "neighbours": {"Mn": "6 I at 2.92 Å [MnI₆ octahedron]", "I": "3 Mn at 2.92 Å"}, "lowest_mixture_of_other_formulas": [{"formula": "MnI3", "space_group": "C2/m", "share_of_atoms": 0.889, "formation_energy_eV_per_atom": -0.531, "structure_is_from": "Alexandria"}, {"formula": "Mn", "share_of_atoms": 0.111}], "energy_above_that_mixture_meV_per_atom": -377}, "measured": ["Measured at an unlisted temperature: a = 4.160 Å and c = 6.820 Å (Wyckoff, Crystal Structures, volume 1, 1963; COD 9009110). The relaxed volume is 0.4% smaller. Only the cell is compared, since that entry's coordinates are uncertain.", "The measured magnetic order is antiferromagnetic, in a proper screw with k = (0.181, 0, 0.439), at low temperature (quoted by Wu et al., arXiv:1202.1884, 2012).", "The measured Néel temperature is 3.95 K, by neutron diffraction (quoted by Utesov and Syromyatnikov, arXiv:1807.01693, 2018).", "A real order can be non-collinear, or repeat over a longer distance than any of the few arrangements that are calculated.", "Measured on MnI2 (P-3m1): band gap 4.4 eV (film, 1 layer, scanning tunnelling microscopy and spectroscopy).", "Measured: density 5.04 g/cm³ (CdI2 type, from neutron lattice constants).", "Measured: density 5.01 g/cm³.", "Measured: density 5.01 g/cm³ (CdI2 type, from X-ray lattice parameters, X-ray diffraction).", "Measured: formation enthalpy -242.8 kJ/mol (298 K).", "Measured: formation enthalpy -59.3 kcal/mol (298 K).", "Measured: formation enthalpy -243 kJ/mol (298 K)."], "structure": {"cell": {"a": 4.144, "c": 6.843}, "sites": [["Mn", "1a", 0, 0, 0], ["I", "2d", "1/3", "2/3", 0.2438]], "relaxed_in": "r²SCAN+U+rVV10 (U = 1.7 eV on Mn)", "before_relaxation": {"source": "a calculated one from the Materials Project", "space_group": "P-3m1", "cell": {"a": 4.169, "c": 7.146}, "sites": [["Mn", "1a", 0, 0, 0], ["I", "2d", "1/3", "2/3", 0.2309]]}}, "notes_on_the_results": {"notes": ["Through its 6 I, Mn shares edges with 6 Mn.", "The strongest bonds, judged by their lengths, form layers, and the shortest contact between those is I–I at 4.25 Å.", "Another structure of this formula, one built by analogy in space group R-3m, lies 1 meV per atom above the crystal, which counts as a tie, and has nearly the same volume.", "The lowest calculated mixture of competing phases rests on the fitted energy of Mn, with which that metal's compounds are usually off by 0.1 eV for each of its atoms, and seldom by over 0.3. Alloys and other metal-rich compounds of Mn are left out in r²SCAN+U+rVV10, and one of them might lower the mixture.", "Occupations of the d shells' natural orbitals, out of 1 for each spin, with U = 1.7 eV on Mn: Mn, majority 1.00 × 5 and minority 0.11 × 2, 0.02 × 3."]}, "run_times": {"relaxation_and_ground_state": ["Our DFT code, r²SCAN+U+rVV10 single point, 6 runs (spin-polarised): from 7 s (3 atoms, 144 k-points) to 9 s (6 atoms, 72 k-points, light settings) on 4 vCPUs, summing to 46 s.", "Our DFT code, r²SCAN+U+rVV10 single point, 2 runs (12 atoms, 48 k-points, spin-polarised, light settings): 5 to 7 s each on 16 vCPUs (AMD EPYC).", "Our DFT code, r²SCAN+U+rVV10 relaxation, 2 runs (3 atoms, 144 k-points, spin-polarised): 9 s (7 steps) and 9 s (2 steps) on 4 vCPUs.", "Our DFT code, r²SCAN+U+rVV10 relaxation, 2 runs (spin-polarised): 6 s (6 atoms, 225 k-points, 5 steps) and 8 s (3 atoms, 450 k-points, 4 steps) on 16 vCPUs (Intel Xeon).", "Our DFT code, r²SCAN+U+rVV10 single point with band energies (6 atoms, 225 k-points, bands at 60 k-points, spin-polarised): 8 s on 16 vCPUs (AMD EPYC).", "Our DFT code, r²SCAN+U+rVV10 single point with band energies, 2 runs (6 atoms, spin-polarised): 9 s (36 k-points, bands at 7 k-points) and 13 s (225 k-points, bands at 20 k-points) on 4 vCPUs (AMD EPYC).", "Our DFT code, r²SCAN+U+rVV10+SOC single point with band energies (6 atoms, 36 k-points, bands at 7 k-points): 64 s on 4 vCPUs (AMD EPYC).", "Our DFT code, r²SCAN+U+rVV10+SOC single point with band energies (6 atoms, 36 k-points, with a search for the band edges over many further k-points): 1.9 min on 16 vCPUs (Intel Xeon).", "Together these used 49 vCPU-minutes."]}}